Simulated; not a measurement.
{"formula": "Y2Cr4Ge3C3", "space_group": "C2/c", "property": "Bader charges", "method": {"name": "r²SCAN, with Bader's analysis of the density", "program": "our DFT code", "known_error": "In our tests on over 100 crystals, our DFT code's and VASP's mean charges of an element differed by 0.01 e in the median, and by about 0.3 e at most, in perchlorates, where our DFT code's match a calculation with all the electrons."}, "notes": ["Sites are numbered by element in the order of the structure's list, and are given only where an element's atoms differ by 0.05 e or more.", "A Bader charge is not an oxidation state: in a salt it's usually smaller, and in an alloy it also counts how the atoms share the space.", "Our own script averages the atoms' charges, and gives any maximum of the density on a bond between two like atoms of a non-metal or metalloid to those atoms.", "Electrons between the atoms, as in an electride, count as an atom's unless the density has a maximum there.", "The remaining notes are on the crystal's structure and ground state.", "r²SCAN puts the magnetic metals Cr, Fe and Co too low in energy beside many of their compounds, so one that has been made can seem unstable, most of all where that element is among its competing phases.", "r²SCAN can give a metal moments that are too large, or that the real one lacks, and can choose the wrong order."], "values": {"mean_charges_e": {"Y": 1.7, "Cr": 1.05, "Ge": -0.83, "C": -1.7}, "charges_of_unlike_sites_e": {"C1": -1.74, "C2": -1.68}, "mean_basin_volumes_Å3": {"Y": 13.9, "Cr": 10.1, "Ge": 20.4, "C": 12.0}}, "structure": {"cell": {"a": 9.387, "b": 5.417, "c": 13.329, "beta": 103.23}, "sites": [["Y", "8f", 0.0409, 0.0789, 0.8841], ["Cr", "8f", 0.1083, 0.4065, 0.0763], ["Cr", "8f", 0.23, 0.4226, 0.4239], ["Ge", "4e", 0, 0.4377, 0.25], ["Ge", "8f", 0.2413, 0.1591, 0.2506], ["C", "4c", 0.25, 0.25, 0], ["C", "8f", 0.09, 0.2697, 0.5001]], "relaxed_in": "r²SCAN", "starting_structure": "a calculated one from the Open Quantum Materials Database"}, "ground_state": {"method": "r²SCAN", "program": "our DFT code", "energy_above_hull_meV_per_atom": 28, "magnetic_order": "antiferromagnetic"}, "run_times": {"this_property": ["Our DFT code, r²SCAN single point with Bader charges (24 atoms, 288 k-points, spin-polarised): 2.6 min on 16 vCPUs (AMD EPYC)."]}}